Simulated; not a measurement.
{"formula": "Y2Ni2In", "space_group": "Cmmm", "property": "phonon spectrum", "method": {"name": "harmonic phonons by finite displacements in r²SCAN", "program": "The DFT code for the forces and phonopy 4.13 for the interpolation, with our own scripts for the force constants and sums", "known_error": "In our tests on crystals that r²SCAN makes metals without moments, the entropy at 298 K was typically 2% from the measured one and at worst 13% too low (13 crystals), the highest optical frequency at Γ, without any longitudinal shift, typically 4% and at worst 14% (14), and the zone's boundary wasn't tested."}, "notes": ["The force constants are from frozen waves at 12 distinct wavevectors, on a superlattice that is at least 10 Å across.", "The electrons are smeared by 0.15 eV, which weakens any anomaly that comes from the Fermi surface.", "The sums over the modes are given whether or not the crystal survives to each temperature, and leave out anharmonicity, thermal expansion and the electrons' part.", "The k-points can move a metal's low modes far: in our tests a denser mesh raised one by half in one metal, and made a large imaginary one real in another.", "An instability that the Fermi surface causes between the calculated wavevectors could be missed, as could a weak one to a uniform strain.", "The Debye temperature is that of a Debye spectrum with the same mean frequency, and can lie far from the usual one, which rests on the sound waves.", "The dispersion's lines are in the reciprocal axes of the conventional cell, and run from Γ up to the wave that doubles the primitive cell. A point with * is interpolated, which is least sure for the lowest branches, and can make a real mode imaginary.", "Wavevectors q are in the reciprocal axes of the conventional cell. After ≡ comes the shortest equivalent one."], "values": {"has_imaginary_modes": false, "highest_frequency_cm-1": 219, "optical_frequencies_at_gamma_cm-1": [105, 106, 106, 110, 130, 157, 157, 158, 162, 166, 183, 217], "frequencies_at_zone_boundary_cm-1": {"q = (1/2, 1/2, 1/2)": [50, 78, 99, 104, 107, 112, 120, 128, 132, 135, 144, 158, 164, 207, 214], "q = (1, 0, 0) ≡ (0, 1, 0)": [56, 61, 63, 68, 88, 103, 123, 127, 147, 152, 158, 166, 169, 187, 218], "q = (0, 0, 1/2)": [60, 96, 103, 109, 110, 112, 117, 117, 124, 147, 159, 171, 177, 187, 212], "q = (1, 0, 1/2) ≡ (0, 1, 1/2)": [61, 92, 97, 101, 103, 110, 119, 127, 135, 147, 165, 170, 170, 194, 214], "q = (1/2, 1/2, 0)": [67, 94, 96, 105, 108, 110, 110, 114, 141, 148, 149, 157, 172, 204, 209]}, "dispersion_cm-1": {"(ζ, 0, 0)": {"ζ = 0": [0, 0, 0, 105, 106, 106, 110, 130, 157, 157, 158, 162, 166, 183, 217], "ζ = 1/4*": [55, 62, 77, 96, 101, 105, 116, 139, 140, 153, 153, 160, 162, 191, 218], "ζ = 1/2": [66, 93, 94, 107, 107, 111, 112, 116, 137, 148, 149, 160, 171, 206, 207], "ζ = 3/4*": [50, 70, 77, 78, 107, 120, 125, 131, 148, 150, 154, 155, 157, 192, 218], "ζ = 1": [56, 61, 63, 68, 88, 103, 123, 127, 147, 152, 158, 166, 169, 187, 218]}, "(0, ζ, 0)": {"ζ = 0": [0, 0, 0, 105, 106, 106, 110, 130, 157, 157, 158, 162, 166, 183, 217], "ζ = 1/4*": [15, 17, 26, 96, 99, 112, 115, 129, 153, 156, 161, 162, 167, 183, 217], "ζ = 1/2": [30, 34, 51, 86, 89, 118, 121, 124, 149, 155, 159, 164, 168, 185, 218], "ζ = 3/4*": [45, 49, 73, 74, 78, 113, 121, 125, 147, 153, 158, 165, 169, 186, 218], "ζ = 1": [56, 61, 63, 68, 88, 103, 123, 127, 147, 152, 158, 166, 169, 187, 218]}, "(0, 0, ζ)": {"ζ = 0": [0, 0, 0, 105, 106, 106, 110, 130, 157, 157, 158, 162, 166, 183, 217], "ζ = 1/8*": [29, 31, 47, 103, 106, 107, 112, 135, 152, 154, 156, 165, 168, 183, 217], "ζ = 1/4*": [57, 61, 79, 98, 104, 108, 118, 140, 145, 146, 156, 169, 170, 184, 216], "ζ = 3/8*": [70, 83, 88, 103, 108, 111, 122, 126, 132, 148, 158, 170, 175, 186, 214], "ζ = 1/2": [60, 96, 103, 109, 110, 112, 117, 117, 124, 147, 159, 171, 177, 187, 212]}}, "density_of_states": {"bin_width_cm-1": 20, "percent_of_modes": [0, 1, 4, 7, 11, 20, 15, 18, 11, 5, 8]}, "mean_frequency_cm-1": 131, "mean_frequency_by_element_cm-1": {"Y": 131, "Ni": 147, "In": 97}, "debye_temperature_of_the_mean_frequency_K": 251, "widest_gap_cm-1": 0, "zero_point_energy_meV_per_atom": 24.3, "vibrational_free_energy_meV_per_atom": {"50 K": 24, "100 K": 19, "200 K": -4, "298 K": -39, "600 K": -189, "1000 K": -447}, "vibrational_entropy_J_per_K_mol_atoms": {"50 K": 4.4, "100 K": 14.3, "200 K": 29.0, "298 K": 38.4, "600 K": 55.5, "1000 K": 68.2}, "isochoric_heat_capacity_J_per_K_mol_atoms": {"50 K": 9.5, "100 K": 18.5, "200 K": 23.0, "298 K": 24.1, "600 K": 24.7, "1000 K": 24.9}, "isochoric_specific_heat_at_298_K_J_per_g_K": 0.293, "mean_on_site_force_constant_N_per_m": {"Y": 97, "Ni": 82, "In": 70}, "rms_displacement_along_one_axis_at_298_K_Å": {"Y": 0.086, "Ni": 0.095, "In": 0.098}, "rms_displacement_along_one_axis_at_0_K_Å": {"Y": 0.04, "Ni": 0.047, "In": 0.041}, "rms_displacement_by_axis_at_298_K_Å": {"Y": {"a": 0.087, "b": 0.085, "c": 0.085}, "Ni": {"a": 0.089, "b": 0.095, "c": 0.099}, "In": {"a": 0.102, "b": 0.081, "c": 0.109}}}, "structure": {"cell": {"a": 3.856, "b": 14.214, "c": 3.71}, "sites": [["Y", "4i", 0, 0.1372, 0], ["Ni", "4j", 0, 0.2995, 0.5], ["In", "2c", 0.5, 0, 0.5]], "relaxed_in": "r²SCAN", "starting_structure": "a calculated one from the Materials Project"}, "ground_state": {"method": "r²SCAN", "program": "dft", "energy_above_hull_meV_per_atom": 0, "magnetic_order": "none"}, "notes_on_the_results": {"notes": ["The zone's boundary is listed only where a wave doubles the cell. The softest mode there has 65% of its kinetic energy on In, 23% on Y and 12% on Ni. In moves furthest.", "The spectrum has no gap wider than 6 cm⁻¹."]}, "run_times": {"this_property": ["r²SCAN single point (5 atoms, 1,280 k-points): 22 s on 4 vCPUs (AMD EPYC).", "r²SCAN single point, 53 runs: from 19 s (5 atoms, 1,280 k-points) to 1.9 min (20 atoms, 320 k-points) on 16 vCPUs (AMD EPYC), summing to 57 min.", "phonopy, phonon spectrum and thermal properties from given force constants (5 atoms): 2 s on 4 vCPUs (AMD EPYC).", "phonopy, phonon density of states from given force constants (5 atoms): 2 s on 4 vCPUs (AMD EPYC).", "phonopy, phonon dispersion from given force constants (5 atoms): 2 s on 4 vCPUs (AMD EPYC).", "Together these used 15 vCPU-hours."]}}